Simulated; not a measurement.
{"formula": "Zr3Rh7Si4", "space_group": "C2/m", "property": "core-level shift in X-ray photoemission", "of": {"line": "Si 2p", "reference": "silicon, in space group 227"}, "method": {"name": "r²SCAN without spin–orbit coupling, with a core electron lifted to the Fermi level on one atom in a supercell of 42 atoms, and the valence electrons relaxed (ΔSCF). Our own script subtracts the reference crystal's result", "program": "VASP 6.6.1, with our DFT code and pydefect 0.10.1 for a charged supercell's images", "known_error": "In our tests on 43 lines of metals it missed the measured shifts by 0.3 eV on average, and Pd's and Pt's in intermetallics were about 0.6 too high."}, "notes": ["The reference is counted from its valence band's top, so the shift is higher than it would be from its Fermi level, by up to its gap. The reference's hole is corrected for its periodic images, and that is subtracted with it.", "The sites of Si are numbered as the structure lists them, and a value without a site is the mean over its atoms.", "A positive shift is a higher binding energy than the reference's. The initial-state part is from the level's depth in the ground state, and the screening part is positive where the hole is screened less well than in the reference. Satellites, vibrations and surfaces are left out.", "The level's depth is from the crystal's own cell, and the screening part from two runs of the supercell with the same settings, with the hole and without. There the hole's atom is a species of its own, and the others may have softer PAW files.", "The reference was calculated at its measured structure."], "values": {"binding_energy_from_the_fermi_level_eV": 98.86, "binding_energy_shift_eV": 0.07, "initial_state_part_eV": 0.29, "screening_part_eV": -0.22, "binding_energy_from_the_fermi_level_by_site_eV": {"Si1": 98.85, "Si2": 98.87}, "binding_energy_shift_by_site_eV": {"Si1": 0.06, "Si2": 0.08}, "initial_state_part_by_site_eV": {"Si1": 0.29, "Si2": 0.29}, "screening_part_by_site_eV": {"Si1": -0.22, "Si2": -0.21}, "counted_from": "the Fermi level", "reference_counted_from": "the valence band's top"}, "structure": {"cell": {"a": 14.673, "b": 3.893, "c": 8.95, "beta": 124.12}, "sites": [["Zr", "2a", 0, 0, 0], ["Zr", "4i", 0.3288, 0, 0.335], ["Rh", "2c", 0, 0, 0.5], ["Rh", "4i", 0.1652, 0, 0.4273], ["Rh", "4i", 0.3045, 0, 0.9583], ["Rh", "4i", 0.4937, 0, 0.7211], ["Si", "4i", 0.1118, 0, 0.8352], ["Si", "4i", 0.3345, 0, 0.7282]], "relaxed_in": "r²SCAN", "starting_structure": "a calculated one from the Alexandria database"}, "ground_state": {"method": "r²SCAN", "program": "our DFT code", "energy_above_hull_meV_per_atom": 0, "magnetic_order": "none"}, "run_times": {"this_property": ["Our DFT code, r²SCAN DFPT permittivity and Born charges with their ground state (2 atoms, 9×9×9 k-mesh, further k-points of its own for the field's response): 3 s on 4 vCPUs (AMD EPYC).", "pydefect, image-charge correction: 2 s on 4 vCPUs (AMD EPYC).", "Its runs, timed or not, include those on its reference."]}}